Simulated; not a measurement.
{"film": "amorphous SiOₓ with x = 1.5", "guest": "Y", "method": "Plane-wave PAW DFT in our DFT code, at Γ, in fixed periodic cells with one added atom of the guest. Many starts were proposed by a learned potential, and r²SCAN found every structure here, with a cutoff of 330 eV, coarse grids and a held total spin. Energies are single points at those structures, with a free spin and the program's search for lower electronic states, in r²SCAN, r²SCAN+rVV10 and PBEsol at 570 eV, and in HSE06 and DD-PBE0 at 510 eV. (The cutoffs are smooth, and the program's warnings quote their upper ends, 10% higher.) Another method may prefer another site, spin or path than r²SCAN's. DD-PBE0 is PBE0 with 1/ε∞ of exact exchange, here 0.39. A full shell with a wide gap was tested for a magnetic state only in r²SCAN. There is no spin–orbit coupling, and no thermal or zero-point term. A cell's highest filled and lowest empty Kohn–Sham levels are given where they lie at the guest, shifted for its images, which can put them outside the gap.", "cells": "The film is modelled by 5 periodic cells, with no surface, which were chosen from 12 for a low energy and a wide gap. Each was built from chosen groups, with no dangling bond, by Wooten, Winer and Weaire's bond switching on our own rough springs, at a chosen 2.2 g/cm³, so its chemistry is assumed, and a deposited film has more defects. The learned potential PET-MAD-S 1.6 then relaxed each, with or without a brief anneal, and kept whichever of 60 or more local disturbances lowered it, and r²SCAN+rVV10 relaxed it to zero stress. This record uses 2 of them.", "check_against_measurements": "We found no measured energy of solution or charge level to check these against. Ten ions' bonds in silica, two silicate glasses and As₂Se₃ were a mean of 3.7% from those in X-ray absorption, and mostly too long, which missed our mark of 3%. The measured ions have compensating charges nearby, which these lack, and six are in a glass of another composition.", "known_errors": "Cells scatter by a median 0.14 eV, and in 10 trials another seed's first search moved the stablest energy by a mean of 0.15 eV (each about 6% of a typical one), and at worst by 0.65 eV. In cells four times as large, 9 energies at charge +1 moved by a mean of 0.02 eV (about 1%), 16 at +2 by 0.10 eV (2%), and 10 at higher charges by 0.25 eV (5%), and at worst by 0.53 eV. About a tenth of charged sites have a potential that is centred away from the guest, and can be further off. VASP's r²SCAN, at the same structures, differed from 21 energies of solution by a mean of 0.04 eV (1.5%). A search twice as hard found a site over 0.1 eV lower for 16 of 81 charges, and ended that much higher for 3. Real films have rarer and deeper sites, and other defects, than a few small cells do, and their density may differ.", "film_alone": {"atoms_in_a_cell": {"Si": 44, "O": 66}, "density_g_per_cm3": 2.22, "r²SCAN_permittivity_at_Γ_as_a_median_of_three_cells": {"static": 4.45, "optical": 2.58}, "gap_at_Γ_eV": {"r²SCAN": 3.25, "r²SCAN+rVV10": 3.2, "PBEsol": 2.83, "HSE06": 4.02, "DD-PBE0": 5.84}}, "definitions": "An energy of solution is that of moving one atom from its own crystal (hcp Y, relaxed in each semilocal method on a dense mesh), or from the vacuum, to the lowest site found in a cell. Any electrons go to or from the middle of that method's gap. A real contact sets another Fermi level, and each eV higher adds the charge × 1 eV, so a negative energy needn't mean that the metal dissolves. A charge is the whole cell's, and needn't be the guest's oxidation state. Its images are corrected by Kumagai and Oba's scheme. Charges from 0 to +3 were tried. A learned potential relaxed over 100 starts in a cell, in its voids and its bonds, and at each charge r²SCAN relaxed the lowest few and some others. The guest replaces no atom, so a slow reaction with the film could end lower. A charge has values only if r²SCAN leaves no loose electron, hole or spin in the film in at least half of the cells, though the film's own bonds may take up or give a pair of electrons. A level under 0 or over the gap lies in a band. Two of the film's atoms count as bonded up to 0.33 Å over their covalent radii's sum, unless both are Si, Ge, B or P and they share two or more N, O or C neighbours. A bond is listed as broken or made only if their distance also changes by over 0.5 Å, and a metal's contacts with metals, Si or Ge aren't listed.", "stablest_charge_at_mid-gap": {"r²SCAN": "+1", "r²SCAN+rVV10": "+1", "PBEsol": "+1", "HSE06": "+1", "DD-PBE0": "+1"}, "its_mean_energy_of_solution_eV": {"from_its_crystal": {"r²SCAN": -0.31, "r²SCAN+rVV10": -0.49, "PBEsol": -0.26}, "from_the_free_atom": {"r²SCAN": -4.42, "r²SCAN+rVV10": -4.83, "PBEsol": -4.87, "HSE06": -4.09, "DD-PBE0": -4.06}}, "references'_moments_μB": {"the_free_atom": 1.0, "an_atom_of_its_crystal": {"r²SCAN": 0.7, "r²SCAN+rVV10": 0.6, "PBEsol": 0.0}}, "mean_charge_levels_over_the_valence_edge_eV": {"r²SCAN": {"+3/+1": 0.16, "+1/0": 2.25}, "r²SCAN+rVV10": {"+3/+1": 0.16, "+1/0": 2.23}, "PBEsol": {"+3/+1": -0.02, "+1/0": 2.0}, "HSE06": {"+3/+1": 0.64, "+1/0": 2.82}, "DD-PBE0": {"+3/+1": 1.68, "+1/0": 3.83}}, "methods_agree_on": {"the_stablest_charge": true, "the_sign_from_its_crystal": true, "the_sign_from_the_free_atom": true}, "by_charge": {"0": {"mean_from_its_crystal_eV": {"r²SCAN+rVV10": 0.13, "PBEsol": 0.32}, "mean_from_the_free_atom_eV": {"r²SCAN": -3.8, "r²SCAN+rVV10": -4.2, "PBEsol": -4.29, "HSE06": -3.28, "DD-PBE0": -3.15}, "r²SCAN_lowest_sites": {"cell 1": {"film's_bonds_changed": {"broken": {"Si–O": 1}}, "neighbours_Å": "O 2.03, O 2.37, O 2.49, O 2.77, O 2.83, Si 3.05", "cell's_moment_μB": 1.0, "guest's_Hirshfeld_moment_μB": 0.35, "atoms_within_3.6_Å_of_the_guest_xyz": "O 1.26 -1.51 0.49; O -0.79 1.49 1.67; O -0.90 -1.86 -1.38; O -2.43 -1.23 0.49; O -0.50 2.40 -1.41; Si 2.28 -1.53 -0.85; Si 2.76 0.99 0.86; Si 0.57 -2.26 -2.17; Si -2.04 -2.56 -0.42; Si -2.47 1.70 1.57; O 0.10 0.99 -3.43; Si 0.28 2.31 2.72"}, "cell 2": {"from_its_crystal_eV": 0.25, "film's_bonds_changed": {"broken": {"Si–O": 1}}, "cell's_moment_μB": 1.0, "guest's_Hirshfeld_moment_μB": 0.38, "highest_filled_level": {"over_the_film's_valence_edge_eV": 1.96, "share_on_the_guest": 0.34}, "atoms_within_3.6_Å_of_the_guest_xyz": "O 1.66 -0.38 1.16; O 0.91 -0.90 -1.99; O -2.18 -0.93 -0.72; O 1.70 1.42 -1.42; O -2.31 1.49 -0.13; Si -0.89 -2.23 1.61; Si 0.47 -2.54 -1.63; Si -1.60 -2.57 -0.52; Si -3.17 0.10 0.07; Si 1.60 0.39 -2.71; O 1.90 2.64 0.89; Si 2.08 -0.02 2.66; Si 1.63 2.88 -0.67; O 0.09 3.29 -0.98"}}}, "+1": {"mean_from_its_crystal_eV": {"r²SCAN+rVV10": -0.49, "PBEsol": -0.26}, "mean_from_the_free_atom_eV": {"r²SCAN": -4.42, "r²SCAN+rVV10": -4.83, "PBEsol": -4.87, "HSE06": -4.09, "DD-PBE0": -4.06}, "r²SCAN_lowest_sites": {"cell 1": {"from_its_crystal_eV": -0.51, "charge_correction_in_that_eV": 0.42, "film's_bonds_changed": {"broken": {"Si–O": 3}, "made": {"Si–Si": 1, "Si–O": 1}}, "neighbours_Å": "O 2.02, O 2.02, O 2.45, O 2.46, O 2.85, O 2.91", "cell's_moment_μB": 0}, "cell 2": {"from_its_crystal_eV": -0.12, "charge_correction_in_that_eV": 0.42, "film's_bonds_changed": {"broken": {"Si–O": 1}}, "neighbours_Å": "O 2.02, O 2.37, O 2.50, O 2.51, O 2.62, Si 2.98, O 3.11", "cell's_moment_μB": 0, "highest_filled_level": {"over_the_film's_valence_edge_eV": -0.48, "share_on_the_guest": 0.09}, "lowest_empty_level": {"over_the_film's_valence_edge_eV": 1.81, "share_on_the_guest": 0.42}, "atoms_within_3.6_Å_of_the_guest_xyz": "O 1.56 -0.51 1.17; O 0.85 -1.12 -1.90; O 1.67 1.18 -1.44; O -2.10 -1.10 -0.81; O -2.27 1.29 -0.20; Si -0.84 -2.45 1.49; O 1.83 2.36 0.85; Si -3.14 -0.09 -0.02; Si 1.59 0.14 -2.72; O 0.08 3.05 -1.01; Si 1.63 2.68 -0.71; Si -1.60 -2.74 -0.59; Si 0.52 -2.80 -1.73; Si 2.10 -0.24 2.66"}}}, "+2": {"mean_from_its_crystal_eV": {"r²SCAN+rVV10": 1.04, "PBEsol": 1.43}, "mean_from_the_free_atom_eV": {"r²SCAN": -2.86, "r²SCAN+rVV10": -3.29, "PBEsol": -3.18, "HSE06": -2.53, "DD-PBE0": -2.68}, "r²SCAN_lowest_sites": {"cell 1": {"charge_correction_in_that_eV": 1.58, "film's_bonds_changed": {"broken": {"Si–Si": 1, "Si–O": 1}, "made": {"Si–O": 1, "Si–Si": 1}}, "neighbours_Å": "O 2.36, O 2.39, O 2.43, O 2.57, O 2.58, O 2.59, O 2.99", "cell's_moment_μB": 1.0, "guest's_Hirshfeld_moment_μB": 0.61, "highest_filled_level": {"over_the_film's_valence_edge_eV": 0.61, "share_on_the_guest": 0.54}, "atoms_within_3.6_Å_of_the_guest_xyz": "O 0.12 2.23 -0.76; O 1.66 -1.68 -0.36; O -0.23 1.03 2.18; O -1.68 -1.57 1.14; O 0.80 0.55 -2.39; O -0.59 -2.31 -1.00; O -1.96 2.15 0.70; Si 0.94 -2.61 -1.52; Si -1.91 1.36 2.15; Si 1.04 2.17 -2.14; Si -1.45 -2.95 0.26; Si -1.04 3.24 -0.07; Si 3.28 -1.38 0.02"}, "cell 2": {"from_its_crystal_eV": 1.45, "charge_correction_in_that_eV": 1.49, "film's_bonds_changed": {"broken": {"Si–O": 1}}, "neighbours_Å": "O 2.04, O 2.40, O 2.41, O 2.42, O 2.42, O 2.62, O 2.69", "cell's_moment_μB": 1.0, "guest's_Hirshfeld_moment_μB": 0.01, "atoms_within_3.6_Å_of_the_guest_xyz": "O 0.98 -1.02 1.46; O 1.86 0.79 -1.29; O -2.24 0.90 0.00; O 0.91 -1.48 -1.68; O -1.87 -1.48 -0.41; O 0.10 2.47 -0.89; O 1.72 1.81 0.99; Si 1.70 2.27 -0.56; Si 1.72 -0.29 -2.54; Si -3.04 -0.52 0.27; Si -1.42 -3.14 -0.29; Si 1.98 -0.78 2.73; Si 0.65 -3.15 -1.46"}}}, "+3": {"mean_from_its_crystal_eV": {"r²SCAN": 2.61, "r²SCAN+rVV10": 2.4, "PBEsol": 2.61}, "mean_from_the_free_atom_eV": {"r²SCAN+rVV10": -1.94, "PBEsol": -2.0, "HSE06": -1.35, "DD-PBE0": -1.59}, "r²SCAN_lowest_sites": {"cell 1": {"charge_correction_in_that_eV": 3.42, "film's_bonds_changed": {"broken": {"Si–Si": 1, "Si–O": 1}, "made": {"Si–O": 1, "Si–Si": 1}}, "neighbours_Å": "O 2.30, O 2.34, O 2.35, O 2.47, O 2.50, O 2.60, O 2.99", "cell's_moment_μB": 0, "lowest_empty_level": {"over_the_film's_valence_edge_eV": -0.06, "share_on_the_guest": 0.54}, "atoms_within_3.6_Å_of_the_guest_xyz": "O 1.58 -1.60 -0.47; O 0.06 2.20 -0.81; O -0.25 1.08 2.07; O -1.78 -1.41 0.98; O -0.67 -2.15 -1.10; O 0.73 0.54 -2.43; O -2.03 2.12 0.58; Si 0.84 -2.55 -1.64; Si -1.96 1.41 2.07; Si -1.55 -2.85 0.14; Si 0.97 2.17 -2.22; Si -1.11 3.25 -0.16; Si 3.22 -1.33 -0.10"}, "cell 2": {"from_its_crystal_eV": 2.74, "charge_correction_in_that_eV": 3.26, "film's_bonds_changed": "none", "cell's_moment_μB": 0, "atoms_within_3.6_Å_of_the_guest_xyz": "O 1.66 1.36 -0.72; O 1.93 0.05 1.39; O 0.91 -1.91 -1.11; O -1.49 1.70 -0.79; O -0.29 0.02 2.41; O 0.34 0.10 -2.45; O -2.12 -0.72 -1.11; O -2.36 0.34 1.09; Si -2.74 0.65 -0.45; Si 2.87 1.15 0.47; Si 0.43 -1.53 -2.70; Si 1.45 1.36 -2.44; Si 1.28 -0.30 2.89; Si -1.98 -0.19 2.61"}}}}, "doubts": ["Some of these results are doubtful; see the notes after them."], "notes_on_the_results": {"doubts": ["At charge +1 in cell 2, a site that was lower only by the film's own settling was passed over.", "At charge +2 in cell 1, the film ends 0.75 eV lower in r²SCAN once the guest is taken out again, and that gain isn't counted.", "At charge +2 in cell 2, in PBEsol, a hole lies in the film, or in a new bond between its anions.", "At charge +2 in cell 2, in r²SCAN, r²SCAN+rVV10, HSE06 and DD-PBE0, much of the spin lies in the film, away from the guest.", "At charge +3 in cell 1, the film ends 0.75 eV lower in r²SCAN once the guest is taken out again, and that gain isn't counted."]}, "run_times": ["the guest's starting places, by geometry alone, 2 runs: 19 to 20 s each on 4 vCPUs (Intel Xeon).", "relaxations with a learned potential, and not DFT, 16 runs (111 atoms): 6 to 25 s each on one shared H100.", "relaxations at each charge, in r²SCAN at the searches' cutoff, in our DFT code, 2 runs (111 atoms): 120 to 121 s each on one H100.", "single points in r²SCAN, then r²SCAN+rVV10, then PBEsol, with the search for lower states, in our DFT code, 10 runs (110 to 111 atoms): 56 to 336 s each on 8 vCPUs (AMD EPYC, AMD EPYC 9755, Intel Xeon 6975P-C).", "single points in HSE06, then DD-PBE0, with the search for lower states, in our DFT code, 2 runs (110 atoms): 13 to 14 s each on one H200.", "relaxations at each charge, in r²SCAN at the searches' cutoff, in our DFT code, 2 runs (111 atoms): 492 to 597 s each on 4 vCPUs (AMD EPYC 9755).", "relaxations of the film with the guest taken out, in r²SCAN at the searches' cutoff, in our DFT code, 4 runs (110 atoms): 205 to 382 s each on 4 vCPUs (AMD EPYC, AMD EPYC 9755, Intel Xeon).", "single points in r²SCAN, with the search for lower states, in our DFT code, 2 runs (110 atoms): 63 to 155 s each on 8 vCPUs (AMD EPYC 9755).", "single points in HSE06, then DD-PBE0, with the search for lower states, in our DFT code, 8 runs (111 atoms): 15 to 31 s each on one H100.", "the free atom in r²SCAN, in our DFT code (1 atoms): 145 s on 8 vCPUs (AMD EPYC).", "the free atom in r²SCAN+rVV10, in our DFT code (1 atoms): 207 s on 8 vCPUs (AMD EPYC).", "the free atom in PBEsol, in our DFT code (1 atoms): 84 s on 8 vCPUs (AMD EPYC).", "the free atom in HSE06, in our DFT code (1 atoms): 171 s on 8 vCPUs (AMD EPYC).", "the free atom in DD-PBE0, in our DFT code (1 atoms): 394 s on 8 vCPUs (Intel Xeon).", "the guest's own crystal, relaxed in r²SCAN, in our DFT code (2 atoms): 64 s on 8 vCPUs (AMD EPYC).", "the guest's own crystal, relaxed in r²SCAN+rVV10, in our DFT code (2 atoms): 63 s on 8 vCPUs (AMD EPYC).", "the guest's own crystal, relaxed in PBEsol, in our DFT code (2 atoms): 26 s on 8 vCPUs (AMD EPYC)."]}